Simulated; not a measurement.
{"step": "Ru(MeCp)2* + O* → Ru(cyclo[C(CH2)CHCHCHCH])(MeCp)* + OH*", "abbreviations": {"MeCp": "methylcyclopentadienyl, C6H7"}, "face": "Ru(0001)", "about": "Part of a network of reactions for the thermal atomic layer deposition of Ru on itself. The slab was cut from the crystal at rev-vdW-DF2's lattice (a = 2.711, c = 4.276 Å), and is 6.4 Å thick, with its lowest 50% of atoms held. In rev-vdW-DF2's tests of this slab with Cl, CO and an adatom, a finer k-mesh than the energies' moved an energy of adsorption by up to 0.01 eV (0.5%), a wider cell (where the site was the same) by 0.01 eV (0.6%), and more held layers by 0.07 eV (3.3%), where the percentages are of those energies' mean size.", "method": "Plane-wave PAW DFT in our DFT code. rev-vdW-DF2 made the structures and vibrations, from starts that learned potentials proposed, and r²SCAN+rVV10, optB88-vdW and RPBE are single points on those structures. optB88-vdW is close kin to rev-vdW-DF2, so their agreement shows little, and RPBE has no dispersion, so it binds large fragments too weakly. A star marks what is adsorbed. Each fragment is alone in its cell on a clean face, where a film that grows is crowded and rough. Energies are electronic, with no zero-point energy unless they say so. The slab is Ru100, with its lowest 50 atoms held, in a cell of 1.59 nm² by 27.5 Å, with a dipole correction. Its k-mesh is 2×2 shifted for structures and 3×3 shifted for energies, which are extrapolated from a Gaussian smearing of 0.2 eV. Each energy had a search for lower electronic states. rev-vdW-DF2's also tested for a magnet, and the other methods have spin only where it found one. Wavenumbers are with the slab held still, so by the reduced mass the stretch of a bond to one of its atoms is too low, by up to about half where that atom is much the lighter. Reactants and products are each at their lowest found, and apart, from runs that aren't among those timed here. For a metal complex that any cycle doses, a whole silane, H2, O2, O3 and N2O, that is only among the forms in which it lands from the gas. Atoms count as bonded within 1.22 times the sum of their covalent radii plus 0.1 Å, and hollows of different stacking aren't told apart.", "search": "The learned potential PET-MAD began 18 scans and 40 guesses with the bonds half made, and refined the lowest, which it also tried at 24 other places. Another learned potential climbed from 32 copies of the lowest tops. DFT tried 4 of the lowest paths, and a lower one may exist. Moves between sites and conformers are taken to be faster than the step. One calculator jumped between all these structures, which is the likely cause of any warning on its trajectory's energy.", "known_errors": ["Against 15 barriers of small molecules on Ru, Rh, Ir and NiAl, derived from measurements (three are those of functionals that match molecular beams, one of them RPBE), the mean absolute error was 0.41 eV (46% of the mean size) in rev-vdW-DF2, 0.50 (55%) in r²SCAN+rVV10, 0.35 (39%) in optB88-vdW and 0.16 (18%) in RPBE. On average rev-vdW-DF2 put the 7 from the gas 0.56 eV (77%) too low, the 5 splittings on the surface 0.29 eV (31%) too low and the 3 recombinations 0.28 eV (22%) too high. In rev-vdW-DF2, 29 differences between them of over 0.2 eV (0.87 on average) were 58% off, and 86% had the right sign. So rev-vdW-DF2 missed our pass mark (0.2 eV and 25%, with differences under 50% off and 85% right in sign). RPBE met it. Trends between faces are barely tested. No measured case had a halogen, a precursor or a large ligand, or was on Mo or a silicide.", "In all 26 whole reactions that were checked against tabulated enthalpies (of metal halides, carbonyls and RuO₄), all four methods put the way from the gaseous precursor to the film too far uphill, by a mean 1.6 to 1.9 eV a molecule (47% to 57% of the mean size). Their spread doesn't show this error, and how it's shared among the steps is unknown.", "A random 162 steps were searched again on PET-MAD alone, about three times as hard and from another seed. In rev-vdW-DF2 its top was over 0.1 eV lower (about 14% of a typical barrier) in 24, and that much higher in 11. Only 10 of the lower ones were converged saddles that lead to the products, and those were at most 0.5 eV lower.", "As a test of the program alone, VASP made r²SCAN+rVV10 single points on the same structures for 1099 steps of smaller fragments without spin. Its barriers differed from our DFT code's by a mean 0.004 eV (0.6% of their mean size), and by at most 0.03."], "outcome": "The top is a saddle that was converged on DFT's forces, with a negative curvature along its mode. DFT relaxations from its two sides gave the structures before and after it. Those could stop at 0.05 eV/Å, so either may be a shelf and no true minimum.", "top_above_the_reactants_eV": {"rev-vdW-DF2": 1.45, "r²SCAN+rVV10": 1.54, "optB88-vdW": 1.55, "RPBE": 1.68, "range": "0.23 eV, 15% of their mean size (0.10 eV without RPBE)"}, "reaction_energy_eV": {"r²SCAN+rVV10": -1.33, "optB88-vdW": -1.11, "RPBE": -0.3, "signs": "agree"}, "rates": {"about": "By transition-state theory, at kT/h over the highest in free energy of the top and the two sides, with no tunnelling, diffusion or count of equivalent paths. Where two fragments meet, a constant is per site, and is to be multiplied by both coverages. The adsorbate's atoms vibrate harmonically on a rigid slab, with imaginary modes and those under 50 cm⁻¹ raised to that, which understates the entropy of what is loosely bound.", "°C": [200, 300, 400], "forward": {"rev-vdW-DF2_zero_point_change_to_the_top_eV": -0.15, "rev-vdW-DF2_prefactor_over_the_top_at_300_°C_per_s": "6.3e+12", "log10_rate_constant_per_s": {"rev-vdW-DF2": [-1.1, 1.4, 3.2], "r²SCAN+rVV10": [-2.1, 0.6, 2.5], "optB88-vdW": [-2.1, 0.5, 2.4], "RPBE": [-3.5, -0.6, 1.4], "range": [2.4, 2.0, 1.8], "range_without_RPBE": [1.0, 0.9, 0.8]}}, "backward": {"rev-vdW-DF2_zero_point_change_to_the_top_eV": -0.08, "rev-vdW-DF2_prefactor_over_the_top_at_300_°C_per_s": "2.1e+13", "log10_rate_constant_per_s": {"rev-vdW-DF2": [-14.4, -9.6, -6.1], "r²SCAN+rVV10": [-16.4, -11.2, -7.5], "optB88-vdW": [-14.1, -9.3, -5.9], "RPBE": [-6.9, -3.3, -0.8], "range": [9.5, 7.9, 6.7], "range_without_RPBE": [2.3, 1.9, 1.6]}}}, "in_rev-vdW-DF2": {"apart": {"Ru(MeCp)2*": "C to 1 Ru (×2); C to 2 Ru; H to 1 Ru", "O*": "O to 3 Ru", "Ru(cyclo[C(CH2)CHCHCHCH])(MeCp)*": "Ru to 3 Ru; C to 1 Ru (×6)", "OH*": "O to 3 Ru"}, "along_the_path": {"before": {"eV_against_the_top_on_the_structures_mesh": -0.96, "parting_C2–H4_Å": 1.13, "forming_H4–O28_Å": 2.87, "bonded": "C to 1 Ru (×4); O to 3 Ru"}, "top": {"eV_against_the_top_on_the_structures_mesh": 0.0, "parting_C2–H4_Å": 1.4, "forming_H4–O28_Å": 1.38, "bonded": "C to 1 Ru (×5); H to 1 Ru; O to 2 Ru"}, "after": {"eV_against_the_top_on_the_structures_mesh": -1.11, "parting_C2–H4_Å": 3.48, "forming_H4–O28_Å": 0.97, "bonded": "C to 1 Ru (×5); O to 3 Ru"}}, "at_the_top": {"bonds_to_the_slab_Å": {"C2–Ru(s)": [2.37], "H4–Ru(s)": [1.93], "C7–Ru(s)": [2.32], "C9–Ru(s)": [2.51], "C11–Ru(s)": [2.52], "C13–Ru(s)": [2.32], "O28–Ru(s)": [2.02, 2.02]}, "own_bonds_Å": {"C2–H4": 1.4, "Ru1–C6": 2.26, "C2–C6": 1.48, "Ru1–C7": 2.22, "C6–C7": 1.47, "Ru1–C9": 2.2, "C7–C9": 1.47, "Ru1–C11": 2.2, "C9–C11": 1.46, "Ru1–C13": 2.22, "C6–C13": 1.47, "C11–C13": 1.47, "Ru1–C19": 2.17, "C15–C19": 1.49, "Ru1–C20": 2.17, "C19–C20": 1.44, "Ru1–C22": 2.18, "C20–C22": 1.44, "Ru1–C24": 2.18, "C22–C24": 1.43, "Ru1–C26": 2.17, "C19–C26": 1.44, "C24–C26": 1.44}, "bader_charge_e": -0.73, "bader_charges_e": {"Ru1": 0.63, "C2": -0.19, "C6": -0.1, "C7": -0.21, "C9": -0.18, "C11": -0.18, "C13": -0.21, "C15": 0.05, "C19": -0.07, "C20": -0.11, "C22": -0.1, "C24": -0.1, "C26": -0.11, "O28": -0.91}, "work_function_eV": {"clean": 5.29, "with_it": 3.94}, "d_band_centre_of_the_bonded_atoms_when_clean_eV": -1.46, "largest_move_of_a_slab_atom_Å": 0.09, "wavenumbers_cm-1": "1406i 26 33 40 70 73 84 96 139 167 182 184 231 294 305 310 323 354 371 396 410 427 430 478 509 545 580 594 597 612 636 712 723 749 758 798 814 817 820 844 857 878 904 913 948 952 960 962 997 1010 1017 1028 1042 1104 1144 1212 1214 1218 1264 1276 1305 1331 1360 1361 1372 1373 1374 1427 1435 1443 1456 2938 2939 2997 3002 3025 3094 3097 3105 3112 3124 3129 3136 3146"}}, "notes": ["Ru(MeCp)2* is taken as it lands from the gas, with no full bond from its Ru to the slab. A form with one may be much lower, and may be the one in which it lands on another face.", "Whatever has over nine atoms other than H is in a wider cell than the rest. Each energy is taken against its own cell's clean slab."], "doubts": ["Some of these results are doubtful; see the notes after them."], "notes_on_the_results": {"doubts": ["Ru(cyclo[C(CH2)CHCHCHCH])(MeCp)* has a ring that lies on the slab, and holds its Ru by only one carbon, so it's well on the way to splitting."]}, "run_times": ["a search for a fragment's poses with the learned potential PET-MAD (127 atoms): 1,724 s on 16 vCPUs (Intel Xeon).", "a search for a step's saddles with the learned potential PET-MAD (128 atoms): 2,540 s on 16 vCPUs (AMD EPYC).", "rev-vdW-DF2 search for a saddle and its ends in our DFT code, with the learned potential PET-MAD choosing the steps (128 atoms): 3,537 s on 16 vCPUs (AMD EPYC).", "rev-vdW-DF2 relaxation of a slab in our DFT code (100 atoms): 82 s on 16 vCPUs (AMD EPYC).", "rev-vdW-DF2 single point on a slab in our DFT code, with a search for lower electronic states, 3 runs (100 to 128 atoms): 43 to 2,034 s each on 16 vCPUs (AMD EPYC, Intel Xeon).", "r²SCAN+rVV10 single point on a slab in our DFT code, with a search for lower electronic states, 2 runs (100 to 128 atoms): 330 to 681 s each on 16 vCPUs (AMD EPYC, Intel Xeon).", "optB88-vdW single point on a slab in our DFT code, with a search for lower electronic states, 2 runs (100 to 128 atoms): 94 to 181 s each on 16 vCPUs (AMD EPYC).", "RPBE single point on a slab in our DFT code, with a search for lower electronic states, 2 runs (100 to 128 atoms): 73 to 101 s each on 16 vCPUs (AMD EPYC).", "searches for saddles and their ends with a learned potential, and not DFT (128 atoms): 10 s on one shared H100.", "rev-vdW-DF2 force constants of an adsorbate by finite differences in our DFT code, 5 runs (128 atoms): 1,177 to 5,579 s each on 16 vCPUs (AMD EPYC, Intel Xeon)."]}